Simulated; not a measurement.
{"material": "amorphous SiO₂/largely crystalline HfO₂ with an oxide layer of 50% La and 50% Mg", "family": "dipole layers between amorphous silica and largely crystalline hafnia", "design": {"dopant": "La", "codopant": "Mg", "share": 50}, "added_cations_1e14_per_cm2": {"La": 3.63, "Mg": 3.63}, "method": "Learned potentials made this structure. NEP89 quenched the two films, and PET-MAD relaxed them, and then, with every mass set to 25 u, melted the middle of the stack at 5000 K, held it at 3200 K for 4.5 ps, cooled it to 1400 K in 9 ps and then to 100 K, and relaxed it. r²SCAN at 500 eV (PAW, Γ point, dipole correction) then relaxed it for up to 12 steps, towards 0.12 eV/Å. Atoms tagged 0 stayed where the potentials put them, and those tagged 2 moved as one body. The undoped stacks' and crystalline oxides' values were calculated beforehand in the DFT code, with the same PAW files. A threshold shift is the vacuum step of a blank, which is the same stack with a layer of HfO₂, less this stack's.", "check_against_measurements": "This method missed its check: for six elements, differences between mean shifts were 0.32 V off, where 0.25 was allowed and predicting no change gives 0.44. That supports a large change's direction, and not its size. The other quantities are unchecked.", "limits": "There is no silicon channel, gate metal or fixed charge, and the layer was put at the interface by hand. The potentials have no explicit long-range electrostatics. PET-MAD's energies favour large dipoles more than r²SCAN's do, so it probably exaggerates differences between layers. The slab's free faces can set its gap. The melt's height is fixed by an assumed volume for each oxide, which the added thickness mostly repeats.", "note": "This is one small glass. Its step scatters from glass to glass by 0.6 to 1.2 V, depending on the layer, so only the mean of many is a prediction. A state's shares are as the DFT code divides it among the atoms, and another division would give other shares.", "zero_of_the_shifts": "The blank only adds HfO₂ to HfO₂, which should shift nothing, yet its vacuum step lies 0.26 ± 0.05 V from that of the stack with no layer, for an unknown cause. So the zero of these shifts is unsure by about that much, and those from the blank were mostly more negative than the measured ones.", "threshold_shift_of_all_cells_V": {"mean": -0.512, "standard_error": 0.077, "cells": 128, "mean_from_the_stack_with_no_layer": -0.247}, "r2SCAN": {"vacuum_step_hafnia_less_silica_eV": 0.021, "slab_gap_eV": 4.151, "highest_filled_state_shares": {"O": 0.95, "Si": 0.0, "Hf": 0.05, "Mg": 0.0, "La": 0.0}, "lowest_empty_state_shares": {"O": 0.58, "Si": 0.18, "Hf": 0.03, "Mg": 0.03, "La": 0.18}, "threshold_shift_V": -1.546, "largest_force_left_eV_per_angstrom": 0.218, "dopants": {"La": {"effective_coordination_number": 5.35, "oxygen_bond_angstrom": 2.435, "share_of_its_oxygens_on_Si": 0.5, "share_of_its_oxygens_on_Hf": 0.55}, "Mg": {"effective_coordination_number": 4.55, "oxygen_bond_angstrom": 2.046, "share_of_its_oxygens_on_Si": 0.74, "share_of_its_oxygens_on_Hf": 0.47}}, "Si_O_Si_bridges": 41, "oxygens_on_one_Si": 14, "O_O_bonds": 0}, "structure_from_the_learned_potentials": {"cell_angstrom": [10.5, 10.5, 29.0], "elements": "O Si Si O O O Si O O O O Si O Si Si O Si Si O O O Si Si O O O O O O O O O Si O O O Si Si O O O Si O O O O Si O Si O Si O O O O Si O O Si Si O O Si Si O O Si O Si O O O Hf O O Hf O O Hf O O O Hf Hf Hf O O Hf O O Hf O O Hf O O O Hf O O O O O O Hf Hf O O O O O O O O O O O Hf Hf O O O O O O Hf Hf O O Hf O O Hf Hf Hf O O O O Hf O Hf Hf Hf Mg Mg O O O O O O Mg La O O La O La O Mg La", "tags": "110111100111101011111011101101111001010000000011000001100111110010010000122122112221122122111222111111122111211212221221112122122211222221111221111111111111111111", "positions_angstrom": [[1.759, 2.874, 9.777], [1.923, 8.393, 9.556], [0.545, 3.571, 8.957], [10.416, 10.222, 12.543], [10.11, 4.268, 10.104], [10.425, 2.446, 12.999], [5.534, 1.296, 15.552], [4.433, 6.752, 5.37], [5.133, 9.379, 5.866], [8.144, 1.19, 12.721], [4.865, 5.531, 9.617], [8.701, 4.933, 10.589], [5.396, 8.163, 15.906], [8.955, 9.348, 7.006], [5.363, 8.624, 11.954], [5.259, 4.156, 5.426], [10.055, 8.837, 11.63], [1.909, 6.284, 14.239], [5.848, 9.045, 10.393], [4.058, 9.603, 12.225], [1.78, 2.342, 14.866], [8.358, 6.497, 8.26], [3.54, 0.086, 11.067], [5.677, 1.622, 13.95], [2.014, 3.692, 12.353], [4.256, 7.725, 7.807], [8.755, 6.401, 9.833], [8.452, 4.835, 12.154], [6.817, 6.023, 8.183], [4.101, 3.626, 11.119], [9.64, 7.858, 12.803], [8.891, 9.299, 10.597], [5.89, 10.498, 9.582], [9.848, 2.943, 7.982], [9.446, 10.3, 8.22], [4.883, 7.077, 12.2], [4.066, 5.213, 5.804], [2.686, 2.858, 11.136], [5.896, 3.523, 7.836], [5.955, 1.586, 5.91], [10.474, 4.151, 5.693], [6.244, 3.152, 6.29], [1.408, 8.662, 8.043], [2.59, 8.597, 5.802], [10.284, 9.016, 6.081], [8.441, 7.936, 7.58], [1.204, 3.237, 13.674], [9.74, 1.271, 10.581], [6.064, 0.06, 6.524], [7.864, 3.404, 6.104], [1.165, 8.214, 6.51], [2.559, 4.74, 5.356], [1.379, 4.453, 7.859], [4.832, 0.886, 10.436], [2.625, 1.288, 11.601], [1.242, 4.994, 6.308], [0.971, 6.608, 6.339], [2.694, 6.873, 9.622], [9.676, 1.21, 12.26], [8.896, 0.165, 9.717], [7.357, 0.662, 9.647], [7.236, 4.218, 10.013], [9.262, 3.897, 6.768], [3.867, 6.323, 8.597], [2.878, 9.651, 9.911], [5.434, 0.229, 8.024], [4.122, 8.143, 6.209], [0.776, 8.35, 10.67], [6.134, 4.733, 8.897], [9.126, 5.378, 7.41], [7.634, 10.082, 6.367], [3.843, 5.244, 7.403], [9.111, 10.376, 16.849], [5.492, 7.722, 21.827], [5.491, 10.445, 21.634], [9.028, 2.402, 19.456], [8.992, 7.722, 21.826], [7.244, 5.236, 23.589], [4.229, 9.278, 17.123], [1.524, 6.25, 17.693], [8.994, 10.445, 21.634], [0.241, 2.795, 23.639], [8.992, 3.943, 23.215], [9.036, 5.703, 19.398], [5.495, 5.528, 19.468], [3.741, 5.236, 23.589], [8.99, 2.471, 21.826], [7.144, 7.672, 17.054], [3.741, 8.044, 23.641], [7.242, 2.794, 23.644], [1.759, 0.17, 19.299], [0.136, 9.605, 18.093], [4.234, 0.332, 15.732], [8.993, 9.192, 23.217], [0.242, 8.044, 23.64], [0.243, 10.487, 23.591], [9.171, 4.178, 15.737], [1.853, 5.319, 19.419], [7.237, 6.484, 20.045], [3.412, 1.275, 19.955], [10.464, 4.089, 19.135], [2.512, 9.023, 16.027], [8.765, 6.57, 17.66], [0.241, 5.237, 23.589], [1.993, 3.942, 23.215], [5.325, 6.735, 14.321], [6.045, 5.934, 17.603], [5.102, 0.398, 18.21], [7.242, 10.485, 23.591], [7.388, 1.257, 19.949], [0.124, 10.488, 15.521], [8.994, 5.196, 21.631], [5.683, 4.848, 13.745], [1.993, 10.445, 21.634], [5.493, 5.196, 21.633], [5.493, 2.471, 21.828], [0.225, 1.336, 19.986], [5.493, 3.943, 23.216], [7.242, 6.607, 22.115], [2.2, 1.195, 17.605], [3.665, 6.207, 19.918], [2.641, 8.942, 18.544], [1.993, 2.47, 21.826], [7.025, 0.596, 15.81], [3.742, 2.795, 23.642], [3.742, 1.356, 22.117], [6.324, 10.024, 19.434], [7.243, 8.044, 23.643], [1.991, 5.196, 21.632], [1.992, 9.192, 23.216], [0.276, 6.546, 20.031], [3.413, 6.286, 14.865], [0.241, 6.606, 22.114], [5.493, 9.192, 23.217], [0.241, 1.356, 22.116], [1.992, 7.722, 21.824], [3.742, 10.486, 23.592], [7.129, 6.381, 15.287], [5.208, 3.644, 19.082], [1.214, 8.132, 17.189], [7.796, 9.457, 18.196], [7.241, 1.356, 22.117], [3.742, 6.607, 22.115], [3.99, 2.322, 18.299], [10.219, 8.946, 14.405], [3.463, 5.746, 11.64], [0.781, 7.237, 15.052], [8.643, 8.692, 15.743], [5.229, 2.577, 16.519], [6.396, 8.81, 13.168], [5.548, 8.373, 18.525], [2.569, 3.783, 18.302], [7.062, 0.029, 13.861], [0.627, 3.436, 16.824], [1.043, 4.743, 14.429], [7.912, 4.028, 18.974], [6.248, 3.228, 12.395], [9.253, 1.835, 17.577], [9.141, 5.91, 14.231], [2.006, 6.493, 12.673], [2.098, 0.517, 15.658], [7.103, 4.119, 16.703]]}, "structure_after_r2SCAN": {"cell_angstrom": [10.5, 10.5, 29.0], "elements": "O Si Si O O O Si O O O O Si O Si Si O Si Si O O O Si Si O O O O O O O O O Si O O O Si Si O O O Si O O O O Si O Si O Si O O O O Si O O Si Si O O Si Si O O Si O Si O O O Hf O O Hf O O Hf O O O Hf Hf Hf O O Hf O O Hf O O Hf O O O Hf O O O O O O Hf Hf O O O O O O O O O O O Hf Hf O O O O O O Hf Hf O O Hf O O Hf Hf Hf O O O O Hf O Hf Hf Hf Mg Mg O O O O O O Mg La O O La O La O Mg La", "tags": "110111100111101011111011101101111001010000000011000001100111110010010000122122112221122122111222111111122111211212221221112122122211222221111221111111111111111111", "positions_angstrom": [[1.711, 2.755, 9.707], [1.938, 8.319, 9.528], [0.545, 3.571, 8.957], [10.404, 10.092, 12.46], [10.132, 4.267, 10.113], [10.558, 2.35, 12.814], [5.481, 1.001, 15.31], [4.433, 6.752, 5.37], [5.133, 9.379, 5.866], [8.219, 1.178, 12.617], [4.874, 5.529, 9.618], [8.707, 4.912, 10.579], [5.411, 7.934, 15.607], [8.955, 9.348, 7.006], [5.464, 8.539, 11.85], [5.259, 4.156, 5.426], [10.029, 8.715, 11.54], [1.952, 6.052, 14.13], [5.86, 8.939, 10.251], [4.138, 9.485, 12.202], [1.874, 2.095, 14.657], [8.358, 6.497, 8.26], [3.586, -0.055, 11.05], [5.705, 1.432, 13.745], [2.239, 3.543, 12.256], [4.256, 7.725, 7.807], [8.754, 6.384, 9.834], [8.422, 4.748, 12.13], [6.817, 6.023, 8.183], [4.17, 3.367, 10.78], [9.654, 7.673, 12.665], [8.864, 9.221, 10.534], [5.91, 10.426, 9.553], [9.848, 2.943, 7.982], [9.446, 10.3, 8.22], [4.957, 7.019, 12.102], [4.066, 5.213, 5.804], [2.74, 2.68, 10.97], [5.896, 3.523, 7.836], [5.955, 1.586, 5.91], [10.474, 4.151, 5.693], [6.244, 3.152, 6.29], [1.408, 8.662, 8.043], [2.59, 8.597, 5.802], [10.284, 9.016, 6.081], [8.441, 7.936, 7.58], [1.341, 3.074, 13.517], [9.796, 1.191, 10.51], [6.064, 0.06, 6.524], [7.864, 3.404, 6.104], [1.165, 8.214, 6.51], [2.559, 4.74, 5.356], [1.379, 4.453, 7.859], [4.884, 0.779, 10.467], [2.613, 1.132, 11.496], [1.242, 4.994, 6.308], [0.971, 6.608, 6.339], [2.628, 6.805, 9.518], [9.752, 1.114, 12.172], [8.894, 0.112, 9.704], [7.362, 0.629, 9.644], [7.27, 4.19, 9.958], [9.262, 3.897, 6.768], [3.867, 6.323, 8.597], [2.955, 9.522, 9.882], [5.434, 0.229, 8.024], [4.122, 8.143, 6.209], [0.778, 8.287, 10.614], [6.134, 4.733, 8.897], [9.126, 5.378, 7.41], [7.634, 10.082, 6.367], [3.843, 5.244, 7.403], [8.996, 10.031, 16.65], [5.354, 7.403, 21.497], [5.353, 10.127, 21.304], [8.885, 2.078, 19.205], [8.854, 7.403, 21.496], [7.106, 4.917, 23.258], [4.155, 8.987, 16.81], [1.445, 5.954, 17.412], [8.856, 10.126, 21.304], [0.103, 2.476, 23.308], [8.854, 3.624, 22.885], [8.909, 5.369, 19.093], [5.348, 5.239, 19.158], [3.603, 4.918, 23.258], [8.852, 2.152, 21.496], [7.023, 7.335, 16.83], [3.603, 7.726, 23.31], [7.103, 2.475, 23.314], [1.656, -0.151, 19.027], [0.037, 9.267, 17.858], [4.191, 0.025, 15.415], [8.855, 8.873, 22.887], [0.104, 7.725, 23.31], [0.104, 10.168, 23.261], [9.099, 3.806, 15.48], [1.721, 4.979, 19.104], [7.114, 6.2, 19.701], [3.312, 0.959, 19.65], [10.322, 3.756, 18.836], [2.433, 8.766, 15.748], [8.606, 6.1, 17.285], [0.103, 4.918, 23.258], [1.854, 3.623, 22.885], [5.205, 6.44, 14.122], [5.895, 5.62, 17.289], [5.001, 0.077, 17.917], [7.104, 10.166, 23.261], [7.242, 0.917, 19.633], [0.011, 10.304, 15.335], [8.855, 4.877, 21.301], [5.183, 4.65, 13.134], [1.854, 10.126, 21.304], [5.354, 4.877, 21.302], [5.354, 2.152, 21.498], [0.114, 1.027, 19.662], [5.354, 3.624, 22.885], [7.103, 6.288, 21.785], [2.111, 0.86, 17.318], [3.517, 5.891, 19.6], [2.575, 8.641, 18.264], [1.854, 2.152, 21.496], [6.971, 0.316, 15.618], [3.604, 2.476, 23.311], [3.603, 1.037, 21.786], [6.176, 9.689, 19.174], [7.104, 7.725, 23.312], [1.853, 4.877, 21.302], [1.854, 8.873, 22.886], [0.14, 6.227, 19.698], [3.388, 6.044, 14.902], [0.103, 6.287, 21.784], [5.355, 8.874, 22.887], [0.102, 1.037, 21.785], [1.853, 7.404, 21.494], [3.604, 10.167, 23.262], [6.955, 5.913, 14.958], [5.068, 3.356, 18.78], [1.17, 7.835, 16.954], [7.677, 9.074, 17.956], [7.103, 1.038, 21.787], [3.603, 6.288, 21.784], [3.875, 2.019, 18.008], [10.221, 8.725, 14.243], [3.737, 5.324, 11.764], [0.782, 7.011, 14.871], [8.638, 8.306, 15.547], [5.13, 2.27, 16.266], [6.611, 8.791, 12.912], [5.412, 8.042, 18.239], [2.419, 3.435, 17.997], [7.159, -0.052, 13.656], [0.49, 2.94, 16.579], [1.093, 4.532, 14.292], [7.759, 3.693, 18.75], [6.246, 2.964, 12.142], [9.08, 1.494, 17.338], [9.158, 5.742, 14.241], [2.216, 6.263, 12.587], [2.055, 0.231, 15.37], [7.044, 3.755, 16.499]]}, "run_times": ["melt and quench of 2 cells with the learned potential PET-MAD, 64 runs (162 atoms): 2,331 to 4,431 s each on 4 vCPUs (AMD EPYC, Intel Xeon).", "r²SCAN relaxation, 128 runs (162 atoms): 132 to 919 s each on 16 vCPUs (AMD EPYC, Intel Xeon).", "HSE06 single point, 4 runs (162 atoms): 407 to 680 s each on 16 vCPUs (AMD EPYC, Intel Xeon)."]}